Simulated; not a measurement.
{"formula": "MgAg7Ga2Sn2", "space_group": "Cmmm", "property": "electric field gradients and quadrupole couplings", "method": {"name": "r²SCAN", "program": "dft", "known_error": "In our tests on 74 crystals, 83 quadrupole couplings of various elements lay typically 10% from the measured ones, and within 25% four times in five, though small ones can be far off."}, "notes": ["The gradients are for atoms at rest. Vzz is the tensor's principal value of largest size. A coupling is the size of eQVzz/h, for the isotope's tabulated quadrupole moment Q (Stone, IAEA, INDC(NDS)-0833, 2021). A site's number counts its element's sites in the structure's order.", "Spin–orbit coupling is left out, which can move the gradients at and beside Sn. In our tests it moved some heavy elements' by next to nothing, and Bi's in Bi₂Se₃ by over half.", "The remaining notes are on the crystal's structure and ground state.", "r²SCAN puts grey tin, the reference for Sn, about 0.1 eV per atom too far below white tin, the metal (against the real difference in Mehl et al., arXiv:2010.07168). So a metal's formation energy can be about 0.1 eV too high for each Sn atom, as our fit to measured intermetallics also finds, with a wide scatter. That changes its energy above the hull only where elemental Sn is a competing phase."], "caution": "Some of these results are doubtful; see the notes after them.", "structure": {"cell": {"a": 5.863, "b": 5.896, "c": 13.215}, "sites": [["Mg", "2a", 0, 0, 0], ["Ag", "2b", 0.5, 0, 0], ["Ag", "4h", 0.2603, 0, 0.5], ["Ag", "8m", 0.25, 0.25, 0.1553], ["Ga", "4l", 0, 0.5, 0.3175], ["Sn", "4k", 0, 0, 0.3182]], "relaxed_in": "r²SCAN", "starting_structure": "a calculated one from the Alexandria database"}, "values": {"sites": {"Mg": {"Vzz_1e21_V_per_m2": 0.14, "asymmetry": 0.26, "isotope": "25Mg", "quadrupole_coupling_size_MHz": 0.677, "highest_NQR_line_MHz": 0.2}, "Ag1": {"Vzz_1e21_V_per_m2": -3.83, "asymmetry": 0.17}, "Ag2": {"Vzz_1e21_V_per_m2": 6.67, "asymmetry": 0.31}, "Ag3": {"Vzz_1e21_V_per_m2": -1.64, "asymmetry": 0.86}, "Ga": {"Vzz_1e21_V_per_m2": 0.42, "asymmetry": 0.19, "Vzz_axis": "along b (towards a neighbouring Sn)", "isotope": "69Ga", "quadrupole_coupling_size_MHz": 1.76, "highest_NQR_line_MHz": 0.883}, "Sn": {"Vzz_1e21_V_per_m2": -3.65, "asymmetry": 0.28}}}, "ground_state": {"method": "r²SCAN", "program": "dft", "energy_above_hull_meV_per_atom": 82, "magnetic_order": "none"}, "notes_on_the_results": {"notes": ["At Ga, a coarser mesh of k-points changes the gradient by 20%.", "By Löwdin's projections, Ga's p orbital along the axis of Vzz holds 0.72 electrons, and the two across it 0.82 each on average. These counts move charge from anions to cations, so they compare only between sites with like neighbours, and to about 0.03 electron. In our tests an imbalance of under 0.2 electron followed the gradient poorly.", "At Mg, Ag1, Ag2, Ag3 and Sn, a coarser mesh of k-points may change the gradient by up to a quarter, or by 0.04 × 10²¹ V/m² where it is small.", "Where the asymmetry is near 1, Vzz's sign and axis say little.", "The remaining notes are on the crystal's structure and ground state.", "The crystal's relaxation moved far from the starting structure.", "The crystal's relaxation began in space group C2/m with 12 atoms in the primitive cell, and ended within 0.03 Å of the higher symmetry of space group Cmmm."]}, "run_times": {"this_property": ["r²SCAN single point with electric field gradients, 2 runs (12 atoms): 14 s (392 k-points) and 46 s (864 k-points) on 16 vCPUs (Intel Xeon).", "r²SCAN single point (12 atoms, 392 k-points): 21 s on 16 vCPUs (Intel Xeon).", "Together these used 22 vCPU-minutes."]}}